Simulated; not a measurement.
{"formula": "SrNb2O6", "space_group": "Pbam", "property": "infrared spectrum", "method": {"name": "r²SCAN, from the harmonic vibrations at Γ and the Born charges", "program": "dft", "known_error": "In our tests of r²SCAN on 200 measured infrared and Raman lines of 41 crystals, half of the frequencies were within 1.6% and nine in ten within 7%, soft ones worst, but no intensity was compared with a measurement."}, "notes": ["By symmetry, the optical modes are 8Ag + 8B1g + 4B2g + 4B3g, seen in Raman spectra alone; 4B1u + 9B2u + 9B3u, seen in infrared spectra alone; and 5Au, seen in neither.", "Only a few kinds of bond are examined in naming a mode's motion, so it may also stretch others.", "The lines are at their harmonic, transverse frequencies. Stability away from Γ wasn't calculated. Intensities are areas, averaged over directions and for a mole of the formula as it's written. A relative one has the largest as 100, and is null where symmetry forbids the line. Brackets give the direction of the field that is absorbed. Only the main shares of the kinetic energy are given.", "The remaining notes are on the crystal's structure and ground state.", "In a wide-gap oxide of Ti, V, Nb, Ta, Mo or W, the gap in r²SCAN is typically 0 to 15% below the measured edge of absorption, by our tests."], "values": {"infrared_active_lines": 22, "strongest_line_cm-1": 170, "its_intensity_km_per_mol": 4566, "total_intensity_km_per_mol": 15379, "highest_polar_longitudinal_frequency_cm-1": 875, "lines": [{"frequency_cm-1": 59, "symmetry": "Au", "relative_intensity": null, "raman_active": false, "kinetic_energy": "Nb 65%, Sr 29%"}, {"frequency_cm-1": 62, "symmetry": "B3u (∥ a)", "relative_intensity": 0, "raman_active": false, "kinetic_energy": "Sr 94%"}, {"frequency_cm-1": 68, "symmetry": "B2u (∥ b)", "relative_intensity": 6, "raman_active": false, "kinetic_energy": "Sr 74%, O 16%"}, {"frequency_cm-1": 71, "symmetry": "B3g", "relative_intensity": null, "raman_active": true, "kinetic_energy": "Nb 99%"}, {"frequency_cm-1": 76, "symmetry": "B2g", "relative_intensity": null, "raman_active": true, "kinetic_energy": "Nb 94%"}, {"frequency_cm-1": 96, "symmetry": "B2u (∥ b)", "relative_intensity": 2, "raman_active": false, "kinetic_energy": "Sr 69%, Nb 22%"}, {"frequency_cm-1": 108, "symmetry": "Au", "relative_intensity": null, "raman_active": false, "kinetic_energy": "Sr 68%, Nb 32%"}, {"frequency_cm-1": 111, "symmetry": "B1u (∥ c)", "relative_intensity": 0, "raman_active": false, "kinetic_energy": "Sr 72%, Nb 25%"}, {"frequency_cm-1": 114, "symmetry": "Ag", "relative_intensity": null, "raman_active": true, "kinetic_energy": "Nb 69%, O 31%"}, {"frequency_cm-1": 136, "symmetry": "B3u (∥ a)", "relative_intensity": 0, "raman_active": false, "kinetic_energy": "Nb 59%, O 37%"}, {"frequency_cm-1": 138, "symmetry": "B3u (∥ a)", "relative_intensity": 7, "raman_active": false, "kinetic_energy": "Sr 72%, O 18%"}, {"frequency_cm-1": 164, "symmetry": "B2u (∥ b)", "relative_intensity": 7, "raman_active": false, "kinetic_energy": "Nb 36%, O 32%, Sr 32%"}, {"frequency_cm-1": 170, "symmetry": "B1u (∥ c)", "relative_intensity": 100, "raman_active": false, "kinetic_energy": "O 74%, Nb 24%", "motion": "stretches Nb–O"}, {"frequency_cm-1": 178, "symmetry": "B1g", "relative_intensity": null, "raman_active": true, "kinetic_energy": "Nb 55%, O 45%"}, {"frequency_cm-1": 186, "symmetry": "Ag", "relative_intensity": null, "raman_active": true, "kinetic_energy": "O 52%, Nb 48%"}, {"frequency_cm-1": 193, "symmetry": "B2u (∥ b)", "relative_intensity": 17, "raman_active": false, "kinetic_energy": "O 89%"}, {"frequency_cm-1": 197, "symmetry": "B1g", "relative_intensity": null, "raman_active": true, "kinetic_energy": "O 54%, Nb 46%"}, {"frequency_cm-1": 210, "symmetry": "B2g", "relative_intensity": null, "raman_active": true, "kinetic_energy": "O 95%"}, {"frequency_cm-1": 250, "symmetry": "Ag", "relative_intensity": null, "raman_active": true, "kinetic_energy": "O 83%, Nb 17%"}, {"frequency_cm-1": 252, "symmetry": "B1g", "relative_intensity": null, "raman_active": true, "kinetic_energy": "O 74%, Nb 26%"}, {"frequency_cm-1": 263, "symmetry": "Au", "relative_intensity": null, "raman_active": false, "kinetic_energy": "O 97%"}, {"frequency_cm-1": 271, "symmetry": "B3g", "relative_intensity": null, "raman_active": true, "kinetic_energy": "O 100%"}, {"frequency_cm-1": 292, "symmetry": "B3u (∥ a)", "relative_intensity": 5, "raman_active": false, "kinetic_energy": "O 86%"}, {"frequency_cm-1": 301, "symmetry": "Au", "relative_intensity": null, "raman_active": false, "kinetic_energy": "O 97%"}, {"frequency_cm-1": 306, "symmetry": "B2g", "relative_intensity": null, "raman_active": true, "kinetic_energy": "O 100%"}, {"frequency_cm-1": 308, "symmetry": "Ag", "relative_intensity": null, "raman_active": true, "kinetic_energy": "O 83%, Nb 17%"}, {"frequency_cm-1": 314, "symmetry": "B2u (∥ b)", "relative_intensity": 9, "raman_active": false, "kinetic_energy": "O 95%"}, {"frequency_cm-1": 318, "symmetry": "B1u (∥ c)", "relative_intensity": 5, "raman_active": false, "kinetic_energy": "O 98%"}, {"frequency_cm-1": 321, "symmetry": "B3g", "relative_intensity": null, "raman_active": true, "kinetic_energy": "O 100%"}, {"frequency_cm-1": 336, "symmetry": "B3u (∥ a)", "relative_intensity": 2, "raman_active": false, "kinetic_energy": "O 85%"}, {"frequency_cm-1": 347, "symmetry": "B3u (∥ a)", "relative_intensity": 9, "raman_active": false, "kinetic_energy": "O 87%"}, {"frequency_cm-1": 359, "symmetry": "Ag", "relative_intensity": null, "raman_active": true, "kinetic_energy": "O 73%, Nb 27%", "motion": "stretches Nb–O"}, {"frequency_cm-1": 367, "symmetry": "B1g", "relative_intensity": null, "raman_active": true, "kinetic_energy": "O 57%, Nb 43%"}, {"frequency_cm-1": 398, "symmetry": "B1g", "relative_intensity": null, "raman_active": true, "kinetic_energy": "O 88%"}, {"frequency_cm-1": 414, "symmetry": "B2u (∥ b)", "relative_intensity": 0, "raman_active": false, "kinetic_energy": "O 85%"}, {"frequency_cm-1": 422, "symmetry": "B2u (∥ b)", "relative_intensity": 7, "raman_active": false, "kinetic_energy": "O 64%, Nb 35%"}, {"frequency_cm-1": 425, "symmetry": "B3u (∥ a)", "relative_intensity": 12, "raman_active": false, "kinetic_energy": "O 76%, Nb 22%", "motion": "stretches Nb–O"}, {"frequency_cm-1": 457, "symmetry": "B1g", "relative_intensity": null, "raman_active": true, "kinetic_energy": "O 99%", "motion": "stretches Nb–O"}, {"frequency_cm-1": 463, "symmetry": "Ag", "relative_intensity": null, "raman_active": true, "kinetic_energy": "O 98%", "motion": "stretches Nb–O"}, {"frequency_cm-1": 500, "symmetry": "B3g", "relative_intensity": null, "raman_active": true, "kinetic_energy": "O 99%", "motion": "stretches Nb–O"}, {"frequency_cm-1": 523, "symmetry": "Au", "relative_intensity": null, "raman_active": false, "kinetic_energy": "O 99%", "motion": "stretches Nb–O"}, {"frequency_cm-1": 529, "symmetry": "B2g", "relative_intensity": null, "raman_active": true, "kinetic_energy": "O 99%", "motion": "stretches Nb–O"}, {"frequency_cm-1": 545, "symmetry": "B1u (∥ c)", "relative_intensity": 66, "raman_active": false, "kinetic_energy": "O 100%", "motion": "stretches Nb–O"}, {"frequency_cm-1": 550, "symmetry": "B2u (∥ b)", "relative_intensity": 47, "raman_active": false, "kinetic_energy": "O 90%", "motion": "stretches Nb–O"}, {"frequency_cm-1": 659, "symmetry": "B3u (∥ a)", "relative_intensity": 24, "raman_active": false, "kinetic_energy": "O 91%", "motion": "stretches Nb–O"}, {"frequency_cm-1": 668, "symmetry": "Ag", "relative_intensity": null, "raman_active": true, "kinetic_energy": "O 82%, Nb 18%", "motion": "stretches Nb–O"}, {"frequency_cm-1": 704, "symmetry": "B1g", "relative_intensity": null, "raman_active": true, "kinetic_energy": "O 93%", "motion": "stretches Nb–O"}, {"frequency_cm-1": 711, "symmetry": "Ag", "relative_intensity": null, "raman_active": true, "kinetic_energy": "O 97%", "motion": "stretches Nb–O"}, {"frequency_cm-1": 754, "symmetry": "B3u (∥ a)", "relative_intensity": 7, "raman_active": false, "kinetic_energy": "O 88%", "motion": "stretches Nb–O"}, {"frequency_cm-1": 831, "symmetry": "B2u (∥ b)", "relative_intensity": 4, "raman_active": false, "kinetic_energy": "O 95%", "motion": "stretches Nb–O"}, {"frequency_cm-1": 863, "symmetry": "B1g", "relative_intensity": null, "raman_active": true, "kinetic_energy": "O 89%", "motion": "stretches Nb–O"}]}, "structure": {"cell": {"a": 5.862, "b": 10.669, "c": 3.847}, "sites": [["Sr", "2a", 0, 0, 0], ["Nb", "4h", 0.0452, 0.3519, 0.5], ["O", "4g", 0.1023, 0.3606, 0], ["O", "4h", 0.1031, 0.8024, 0.5], ["O", "4h", 0.2102, 0.54, 0.5]], "relaxed_in": "r²SCAN", "starting_structure": "a guess, made by putting other elements into another crystal's structure, and relaxing or resizing it with learned potentials"}, "ground_state": {"method": "r²SCAN", "program": "dft", "energy_above_hull_meV_per_atom": 22, "magnetic_order": "none"}, "notes_on_the_results": {"notes": ["The Born charges, as means over directions and each element's atoms, are 2.84 for Sr, 6.80 for Nb and −2.74 for O. A line's dipole needn't follow from the mean Born charges, since their principal values run from 5.10 to 8.56 for Nb and from −6.77 to −1.23 for O.", "The remaining notes are on the crystal's structure and ground state.", "The crystal lies 22 meV per atom above another structure of this formula, a measured one (COD 1530911) in space group P2_1/c."]}, "run_times": {"this_property": ["r²SCAN DFPT Γ-point phonons, permittivity and Born charges with their ground state (18 atoms, 40 k-points, further k-points of its own for the field's response): 64 s on 16 vCPUs (AMD EPYC).", "r²SCAN DFPT Γ-point phonons with their ground state (18 atoms, 168 k-points): 49 s on 16 vCPUs (AMD EPYC).", "Together these used 30 vCPU-minutes."]}}